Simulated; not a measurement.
{"formula": "Dy12Re5C15", "space_group": "P-62m", "property": "orbital make-up of the electronic states", "method": {"name": "r²SCAN, with Löwdin's projections of the states", "program": "our DFT code", "known_error": "In our tests on 61 crystals, our DFT code and VASP agreed within 0.05 eV on a centre and 1 point on a share nine times in ten, but another choice of orbitals often changes a share by 10 to 60% of itself, and typically moves a centre by 0.1 eV, or by 0.3 for an early metal's d and 0.7 for a metal's p."}, "notes": ["Our DFT code projects the states on free atoms' orbitals, made orthogonal by Löwdin's method, and our own script averages over energy, so counts and shares are approximate.", "A shell's centre is the mean energy of the middle 80% of its filled states, over all its element's atoms, and its marks are the means around their 10% and 90% points. Its count includes its share of the bonds, so a formally empty shell has one too.", "Energies are from the Fermi level, and states are counted down to −12 eV, or −17 for Dy 5d and C 2p. A shell may have gaps between its marks, so its centre is a mean and needn't be a level. Weight in a distant band can pull a mark far out, and the centre too.", "Densities of states are of both spins, and are converged to about 5%, except beside narrow peaks and in dips. Those at the Fermi level are averaged over about 0.1 eV, so beside a steep edge they take in its tail.", "The rest of the states lies in shells that aren't named, such as most elements' outer s, or in no orbital, as between the atoms. Most metals' empty p shells aren't projected on, so their neighbours' counts and shares take in part of that weight.", "The d shell of Dy is wide enough to take in part of the neighbours' states, so its weight in the filled states and at the Fermi level can be too high.", "These states are calculated without spin–orbit coupling, which would split Re 5d.", "The remaining notes are on the crystal's structure and ground state.", "Dy is calculated as trivalent, with its 4f electrons held in the core, so their moment and levels are left out. Its PAW file is pslibrary's, regenerated with an added f projector that was set by agreement with VASP.", "The ground state's values with spin–orbit coupling are our DFT code's without it, plus the changes that VASP finds in r²SCAN, since our DFT code can't add it with our PAW files that hold 4f electrons in the core."], "values": {"filled_shells": {"Dy 5d": {"electrons_per_atom": 2.0, "centre_eV": -3.4, "lower_mark_eV": null, "upper_mark_eV": -0.9}, "Re 5d": {"electrons_per_atom": 5.6, "centre_eV": -3.59, "lower_mark_eV": -7.6, "upper_mark_eV": -1.3}, "C 2p": {"electrons_per_atom": 3.2, "centre_eV": -3.91, "lower_mark_eV": -6.8, "upper_mark_eV": -1.6}}, "states_at_the_fermi_level_per_eV_per_atom": 0.29, "mean_states_per_eV_per_atom_in_ranges_from_the_fermi_level": {"−1.5 to 0 eV": 0.28, "−0.3 to 0 eV": 0.13, "0 to 0.3 eV": 0.39, "0 to 1.5 eV": 0.41}, "shares_at_the_fermi_level_percent": {"Dy 5d": 53, "Re 5d": 18, "C 2p": 17, "the rest": 12}, "states_at_the_fermi_level_per_eV_per_atom_of_its_element": {"Dy 5d": 0.4, "Re 5d": 0.34, "C 2p": 0.1}}, "structure": {"cell": {"a": 10.696, "c": 5.083}, "sites": [["Dy", "3f", 0.2055, 0, 0], ["Dy", "3f", 0.574, 0, 0], ["Dy", "6k", 0.1859, 0.4556, 0.5], ["Re", "2c", "1/3", "2/3", 0], ["Re", "3g", 0.847, 0, 0.5], ["C", "3g", 0.214, 0, 0.5], ["C", "3g", 0.5409, 0, 0.5], ["C", "3g", 0.6674, 0, 0.5], ["C", "6j", 0.1895, 0.4693, 0]], "relaxed_in": "r²SCAN", "starting_structure": "a calculated one from the Materials Project"}, "ground_state": {"method": "r²SCAN", "program": "our DFT code", "energy_above_hull_meV_per_atom": 11, "magnetic_order_without_4f_moments": "none"}, "notes_on_the_results": {"notes": ["Part of Dy 5d lies far down, among the s bands, which pull its lower mark down to −9.3 eV, so that isn't given as a value.", "Within 1.5 eV of the Fermi level the density of states, per eV and atom and averaged over about 0.1 eV, is highest (0.63) at the lower end of that range. Within 1.5 eV of the Fermi level it is lowest (0.11) at −0.20 eV."]}, "run_times": {"this_property": ["Our DFT code, r²SCAN single point with density of states (32 atoms, 112 k-points, 637-point k-mesh for the density of states): 2.1 min on 16 vCPUs (AMD EPYC)."]}}